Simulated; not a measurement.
{"formula": "KLi6UO6", "space_group": "R-3m", "property": "band gap", "method": {"name": "HSE06, without phonons or spin–orbit coupling", "program": "dft", "known_error": "We have no test on such magnets, and in our tests on four magnetic dioxides of actinides HSE06 missed the measured gap by 0.3 eV on average."}, "notes": ["The least direct gap is taken within one spin.", "Spin–orbit coupling, which is left out, splits a partly filled f shell, and may change this gap markedly.", "Coordinates of k are in the reciprocal axes of the conventional cell.", "The remaining notes are on the crystal's structure and ground state.", "The ground state's moments on uranium are the spins alone, without the orbital moments that spin–orbit coupling brings. The real moments on uranium, and their order, may be quite different, or they may vanish.", "r²SCAN+U can choose the wrong magnetic order, or give one to a crystal that really has none."], "caution": "The crystal's structure or ground state is in some doubt; see the notes after the results.", "values": {"band_gap_eV": 4.12, "gap_type": "indirect, but nearly direct", "valence_top_at": "Γ", "conduction_bottom_at": "zone-boundary point k = (0.5, 0, 0.5)", "least_direct_gap_eV": 4.14, "least_direct_gap_at": "zone-boundary point k = (0.5, 0, 0.5)", "band_gap_with_spin_orbit_eV": null, "sizes_of_the_largest_moments_within_atomic_spheres_μB": {"U": 0.89}}, "structure": {"cell": {"a": 8.477, "c": 7.391}, "sites": [["K", "3a", 0, 0, 0], ["Li", "18g", 0.3491, 0, 0.5], ["U", "3b", 0, 0, 0.5], ["O", "18h", 0.1267, 0.8733, 0.6515]], "relaxed_in": "r²SCAN+U (U = 1 eV on uranium)", "starting_structure": "a calculated one, made by putting other elements into a structure from the Materials Project or the Crystallography Open Database and relaxing it with the learned potential PET-OMat"}, "ground_state": {"method": "r²SCAN+U", "program": "dft", "energy_above_hull_meV_per_atom": 0, "band_gap_eV": 2.83, "band_gap_with_spin_orbit_eV": 2.55, "magnetic_order": "ferromagnetic", "kind_of_order_is_decided_in_this_method": false}, "notes_on_the_results": {"notes": ["Both edges belong to the majority spin.", "HSE06 with spin–orbit coupling isn't set up here for magnets. The change that the coupling makes in r²SCAN+U would leave a gap of 3.85 eV, but what it does to this partly filled shell there needn't hold in HSE06.", "The remaining notes are on the crystal's structure and ground state.", "The magnetic order is undecided, since the lowest states are too close to rank with confidence.", "The gap depends on the order: in r²SCAN+U and on the same k-points, another state, with opposed spins and no net moment, has a gap that is 0.07 eV wider."]}, "run_times": {"this_property": ["HSE06 single point with band energies, 2 runs (14 atoms, 54 k-points, bands at 2 k-points, spin-polarised): 74 to 75 s each on 16 vCPUs (Intel Xeon).", "PBEsol+U single point, 2 runs (14 atoms, 3×3×3 k-mesh, spin-polarised): 7 s each on 4 vCPUs (Intel Xeon).", "PBEsol+U search for the lowest filling of the orbitals (14 atoms, 3×3×3 k-mesh, spin-polarised, light settings): 36 s on 4 vCPUs (Intel Xeon).", "Together these used 43 vCPU-minutes."]}}